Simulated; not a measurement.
{"series": "on α-cristobalite SiO₂(101) with 4.9 single silanols per nm²: first HfL₄ binds at O–H and loses L as HL; and in this step H₂O₂ replaces the grafted group's L with OOH, releasing HL", "what_changes": "the ligand L", "about": "These values are gathered from the members' own records, and the series may have further members that aren't given here. A pair of members is compared in the methods that have both. The methods disagree on it if two put it in opposite orders, each by more than any stated margin, and it's otherwise too close to tell if one is within that margin. Signs are counted likewise. A percentage is null where the mean size is within the margin. Agreement between methods doesn't show that they're right.", "quantities": [{"quantity": "the barrier from the lowest earlier minimum on the surface to the saddle, in eV"}, {"quantity": "the largest rise on the whole way from the reactants to the products, any desorption included, in eV"}, {"quantity": "the saddle's energy from the gas, in eV"}, {"quantity": "the adsorption energy, in eV", "methods_and_checks": ["Plane-wave PAW DFT on slabs in the DFT code, with no zero-point terms. A learned potential proposed the structures, r²SCAN+rVV10 converged them, and any other method is a single point on those. This sort of step missed our check against measurements. Against 4 measured apparent activation energies, of silanes with silica's OH and of water with Al–CH₃, with zero-point terms added, r²SCAN+rVV10 was off by 0.27 eV on average (31% of their mean size), and too low in 2. On the same structures the error was 0.26 eV (30%) in HSE06-D3(BJ), 0.28 eV (33%) in rev-vdW-DF2, 0.48 eV (56%) in RPBE. Of 5 differences over 0.3 eV between those cases, r²SCAN+rVV10 had the right sign in 3, and was off by 0.45 eV (55%) on average. One reference was measured in supercritical CO₂, and one is our slope through two measured rates. No barrier of a metal precursor, or on a nitride, was checked. As a rough test of energies, one molecule's ligand exchanges in r²SCAN+rVV10 released this share of a whole cycle's measured heat, which includes the film's condensation: 72% for Al₂O₃. RPBE has no dispersion term, so can put a state that dispersion binds, as it does a large adsorbed molecule, far too high. The methods' agreement is therefore also counted without it."], "members": [{"member": "Cl", "r²SCAN+rVV10": -1.03, "HSE06-D3(BJ)": -0.85, "rev-vdW-DF2": -0.9, "RPBE": -0.25, "ωB97M-V": -0.95}, {"member": "NEtMe", "note": "Its own record lists a doubt.", "r²SCAN+rVV10": -0.96, "HSE06-D3(BJ)": -0.84, "rev-vdW-DF2": -0.87, "RPBE": -0.2, "ωB97M-V": -0.82}], "agreement": {"margin": 0.03, "all methods but RPBE": {"on_each_member's_sign": {"agree": 2, "disagree": 0}, "on_each_pair's_order": {"agree": 0, "disagree": 0, "too_close_to_tell": 1}}, "all methods": {"on_each_member's_sign": {"agree": 2, "disagree": 0}, "on_each_pair's_order": {"agree": 0, "disagree": 0, "too_close_to_tell": 1}}, "HSE06-D3(BJ) against r²SCAN+rVV10": {"on_each_member's_sign": {"agree": 2, "disagree": 0}, "on_each_pair's_order": {"agree": 0, "disagree": 0, "too_close_to_tell": 1}, "mean_difference": 0.15, "mean_absolute_difference_as_percent_of_the_mean_size": 15.1, "mean_absolute_difference_in_changes_between_members_as_percent_of_their_mean_size": 85.7}, "rev-vdW-DF2 against r²SCAN+rVV10": {"on_each_member's_sign": {"agree": 2, "disagree": 0}, "on_each_pair's_order": {"agree": 0, "disagree": 0, "too_close_to_tell": 1}, "mean_difference": 0.11, "mean_absolute_difference_as_percent_of_the_mean_size": 11.1, "mean_absolute_difference_in_changes_between_members_as_percent_of_their_mean_size": 57.1}, "ωB97M-V against r²SCAN+rVV10": {"on_each_member's_sign": {"agree": 2, "disagree": 0}, "on_each_pair's_order": {"agree": 1, "disagree": 0}, "mean_difference": 0.11, "mean_absolute_difference_as_percent_of_the_mean_size": 11.1, "mean_absolute_difference_in_changes_between_members_as_percent_of_their_mean_size": 85.7}, "RPBE against r²SCAN+rVV10": {"on_each_member's_sign": {"agree": 2, "disagree": 0}, "on_each_pair's_order": {"agree": 1, "disagree": 0}, "mean_difference": 0.77, "mean_absolute_difference_as_percent_of_the_mean_size": 77.4, "mean_absolute_difference_in_changes_between_members_as_percent_of_their_mean_size": 28.6}}}, {"quantity": "the reaction energy, in eV", "methods_and_checks": ["Plane-wave PAW DFT on slabs in the DFT code, with no zero-point terms. A learned potential proposed the structures, r²SCAN+rVV10 converged them, and any other method is a single point on those. This sort of step missed our check against measurements. Against 4 measured apparent activation energies, of silanes with silica's OH and of water with Al–CH₃, with zero-point terms added, r²SCAN+rVV10 was off by 0.27 eV on average (31% of their mean size), and too low in 2. On the same structures the error was 0.26 eV (30%) in HSE06-D3(BJ), 0.28 eV (33%) in rev-vdW-DF2, 0.48 eV (56%) in RPBE. Of 5 differences over 0.3 eV between those cases, r²SCAN+rVV10 had the right sign in 3, and was off by 0.45 eV (55%) on average. One reference was measured in supercritical CO₂, and one is our slope through two measured rates. No barrier of a metal precursor, or on a nitride, was checked. As a rough test of energies, one molecule's ligand exchanges in r²SCAN+rVV10 released this share of a whole cycle's measured heat, which includes the film's condensation: 72% for Al₂O₃. RPBE has no dispersion term, so can put a state that dispersion binds, as it does a large adsorbed molecule, far too high. The methods' agreement is therefore also counted without it."], "members": [{"member": "Cl", "r²SCAN+rVV10": -0.08, "HSE06-D3(BJ)": 0.1, "rev-vdW-DF2": -0.05, "RPBE": 0.12, "ωB97M-V": -0.02}, {"member": "NEtMe", "note": "Its own record lists a doubt.", "r²SCAN+rVV10": -1.05, "HSE06-D3(BJ)": -0.91, "rev-vdW-DF2": -1.01, "RPBE": -1.4, "ωB97M-V": -0.96}], "agreement": {"margin": 0.03, "all methods but RPBE": {"on_each_member's_sign": {"agree": 1, "disagree": 1}, "on_each_pair's_order": {"agree": 1, "disagree": 0}}, "all methods": {"on_each_member's_sign": {"agree": 1, "disagree": 1}, "on_each_pair's_order": {"agree": 1, "disagree": 0}}, "HSE06-D3(BJ) against r²SCAN+rVV10": {"on_each_member's_sign": {"agree": 1, "disagree": 1}, "on_each_pair's_order": {"agree": 1, "disagree": 0}, "mean_difference": 0.16, "mean_absolute_difference_as_percent_of_the_mean_size": 28.3, "mean_absolute_difference_in_changes_between_members_as_percent_of_their_mean_size": 4.1}, "rev-vdW-DF2 against r²SCAN+rVV10": {"on_each_member's_sign": {"agree": 2, "disagree": 0}, "on_each_pair's_order": {"agree": 1, "disagree": 0}, "mean_difference": 0.035, "mean_absolute_difference_as_percent_of_the_mean_size": 6.2, "mean_absolute_difference_in_changes_between_members_as_percent_of_their_mean_size": 1.0}, "ωB97M-V against r²SCAN+rVV10": {"on_each_member's_sign": {"agree": 1, "disagree": 0, "too_close_to_tell": 1}, "on_each_pair's_order": {"agree": 1, "disagree": 0}, "mean_difference": 0.075, "mean_absolute_difference_as_percent_of_the_mean_size": 13.3, "mean_absolute_difference_in_changes_between_members_as_percent_of_their_mean_size": 3.1}, "RPBE against r²SCAN+rVV10": {"on_each_member's_sign": {"agree": 1, "disagree": 1}, "on_each_pair's_order": {"agree": 1, "disagree": 0}, "mean_difference": -0.075, "mean_absolute_difference_as_percent_of_the_mean_size": 48.7, "mean_absolute_difference_in_changes_between_members_as_percent_of_their_mean_size": 56.7}}}]}